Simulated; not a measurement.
{"material": "amorphous SiO₂/largely crystalline HfO₂ with an oxide layer of 50% Ba and 50% Dy", "family": "dipole layers between amorphous silica and largely crystalline hafnia", "design": {"dopant": "Dy", "codopant": "Ba", "share": 50}, "added_cations_1e14_per_cm2": {"Ba": 3.63, "Dy": 3.63}, "method": "Learned potentials made this structure. NEP89 quenched the two films, and PET-MAD relaxed them, and then, with every mass set to 25 u, melted the middle of the stack at 5000 K, held it at 3200 K for 4.5 ps, cooled it to 1400 K in 9 ps and then to 100 K, and relaxed it. r²SCAN in our DFT code at 500 eV (PAW, Γ point, dipole correction) then relaxed it for up to 12 steps, towards 0.12 eV/Å. Atoms tagged 0 stayed where the potentials put them, and those tagged 2 moved as one body. The undoped stacks' and crystalline oxides' values were calculated beforehand in our DFT code, with the same PAW files. A threshold shift is the vacuum step of a blank, which is the same stack with a layer of HfO₂, less this stack's. The learned potential is poor for open 4f shells, so it melted Y in place of Dy, and only the DFT relaxation tells the two apart. There Dy is trivalent, with its 4f electrons held in the core, so their levels are left out of the gap.", "check_against_measurements": "This method missed its check: for six elements, differences between mean shifts were 0.32 V off, where 0.25 was allowed and predicting no change gives 0.44. That supports a large change's direction, and not its size. The other quantities are unchecked. No measured shift was compared for Ba. Measured with Dy alone, in other stacks: about −0.25 V from a 1 nm cap, of which an unknown share reached the interface (Van Elshocht et al., Journal of Vacuum Science and Technology B 27, 209, 2009).", "limits": "There is no silicon channel, gate metal or fixed charge, and the layer was put at the interface by hand. The potentials have no explicit long-range electrostatics. PET-MAD's energies favour large dipoles more than r²SCAN's do, so it probably exaggerates differences between layers. The slab's free faces can set its gap. The melt's height is fixed by an assumed volume for each oxide, which the added thickness mostly repeats.", "note": "This is one small glass. Its step scatters from glass to glass by 0.6 to 1.2 V, depending on the layer, so only the mean of many is a prediction. A state's shares are as our DFT code divides it among the atoms, and another division would give other shares.", "caution": "Some of these results are doubtful; see the notes after them.", "zero_of_the_shifts": "The blank only adds HfO₂ to HfO₂, which should shift nothing, yet its vacuum step lies 0.26 ± 0.05 V from that of the stack with no layer, for an unknown cause. So the zero of these shifts is unsure by about that much, and those from the blank were mostly more negative than the measured ones.", "threshold_shift_of_all_cells_V": {"mean": -0.98, "standard_error": 0.08, "cells": 128, "mean_from_the_stack_with_no_layer": -0.715}, "r2SCAN": {"vacuum_step_hafnia_less_silica_eV": -0.683, "slab_gap_eV": 3.851, "highest_filled_state_shares": {"O": 0.95, "Si": 0.0, "Hf": 0.04, "Ba": 0.01, "Dy": 0.0}, "lowest_empty_state_shares": {"O": 0.57, "Si": 0.05, "Hf": 0.2, "Ba": 0.1, "Dy": 0.08}, "threshold_shift_V": -1.107, "largest_force_left_eV_per_angstrom": 0.109, "dopants": {"Ba": {"effective_coordination_number": 5.71, "oxygen_bond_angstrom": 2.689, "share_of_its_oxygens_on_Si": 0.52, "share_of_its_oxygens_on_Hf": 0.61}, "Dy": {"effective_coordination_number": 4.71, "oxygen_bond_angstrom": 2.203, "share_of_its_oxygens_on_Si": 0.5, "share_of_its_oxygens_on_Hf": 0.56}}, "Si_O_Si_bridges": 42, "oxygens_on_one_Si": 12, "O_O_bonds": 0}, "structure_from_the_learned_potentials": {"cell_angstrom": [10.5, 10.5, 30.0], "elements": "O O Si O Si O Si O O O O Si O Si O O Si O O O O O O Si O O O O Si O O O Si Si Si O O Si O O Si O Si O O Si Si O O Si O Si Si O Si Si O O O O O O O O O O O Si O O Si Si Hf O O Hf O Hf Hf O O O O O O Hf O Hf O O O O O Hf Hf O Hf Hf O O Hf Hf O O Hf Hf Hf O O Hf O Hf O O O O O O Hf Hf O O O Hf O Hf O O O O O O O O O O O O Hf O O O Hf Hf O Ba Dy O Ba O O O Dy Ba Ba Dy O O O Dy O O", "tags": "111000110001001010101111110011110111101001001100010100001011100110110101222222112212222211212222122111211211212111222212121211211121111121121121111111111111111111", "positions_angstrom": [[6.972, 3.063, 10.888], [2.876, 5.324, 10.492], [0.482, 6.245, 11.038], [10.055, 2.446, 9.258], [4.059, 4.326, 6.308], [10.076, 6.903, 8.1], [2.852, 5.178, 12.144], [5.598, 2.987, 14.994], [9.13, 8.247, 6.222], [6.52, 6.773, 8.063], [8.006, 0.011, 6.154], [5.157, 9.584, 11.055], [5.602, 4.932, 6.243], [1.937, 6.441, 6.001], [1.131, 7.389, 10.074], [5.473, 0.71, 6.891], [6.715, 4.102, 14.878], [7.048, 4.171, 8.295], [5.457, 8.304, 10.078], [9.766, 10.467, 8.007], [9.03, 0.475, 10.496], [4.098, 0.25, 10.493], [6.525, 10.474, 11.169], [3.972, 1.56, 9.534], [5.428, 2.14, 9.112], [9.695, 6.85, 11.822], [3.003, 5.303, 5.462], [2.064, 6.485, 7.626], [8.03, 0.138, 11.698], [9.27, 3.604, 11.688], [3.232, 2.904, 10.042], [2.797, 3.669, 12.791], [3.913, 1.186, 6.735], [8.329, 7.722, 11.744], [6.251, 3.476, 9.514], [4.768, 9.14, 12.547], [1.356, 5.844, 12.368], [9.46, 9.825, 6.517], [5.183, 4.639, 9.862], [7.665, 1.368, 8.348], [1.809, 9.397, 6.258], [8.027, 7.797, 10.129], [6.841, 5.403, 7.24], [6.835, 9.361, 8.267], [7.99, 1.442, 12.703], [10.402, 3.354, 10.555], [6.793, 7.977, 9.122], [0.389, 10.054, 5.733], [3.007, 0.001, 6.025], [1.55, 2.574, 12.877], [3.948, 2.685, 6.016], [3.645, 4.376, 9.437], [1.074, 7.456, 8.461], [0.328, 6.162, 5.696], [9.141, 1.09, 9.023], [9.542, 6.713, 6.574], [0.426, 2.96, 13.96], [3.537, 4.511, 7.789], [7.419, 3.994, 13.385], [4.816, 7.83, 15.891], [0.228, 4.896, 10.146], [3.166, 1.264, 8.18], [1.465, 8.93, 7.821], [1.012, 2.52, 11.347], [3.967, 5.997, 12.878], [2.218, 7.992, 5.496], [8.572, 9.255, 12.342], [7.886, 3.013, 12.208], [8.254, 5.712, 6.46], [2.063, 1.134, 13.377], [6.946, 0.243, 7.397], [3.024, 0.796, 17.367], [9.819, 8.837, 24.1], [2.815, 2.34, 22.531], [8.064, 4.744, 24.527], [8.068, 0.929, 23.012], [9.813, 2.342, 22.528], [4.566, 0.929, 23.015], [6.257, 5.133, 20.125], [7.928, 4.017, 15.94], [2.815, 7.587, 22.515], [1.067, 9.981, 24.532], [3.073, 1.58, 18.848], [8.07, 9.986, 24.533], [9.817, 5.06, 22.712], [6.318, 8.838, 24.104], [6.316, 10.314, 22.723], [1.068, 6.175, 22.995], [2.406, 4.23, 18.796], [9.786, 2.09, 19.095], [4.564, 9.985, 24.538], [1.105, 6.354, 20.913], [9.822, 7.588, 22.512], [2.817, 3.593, 24.113], [6.316, 3.596, 24.108], [8.065, 2.3, 24.484], [0.888, 5.427, 18.113], [9.815, 3.594, 24.11], [9.818, 10.314, 22.716], [4.386, 1.139, 20.948], [2.888, 10.314, 20.126], [6.344, 6.88, 16.868], [4.568, 2.298, 24.488], [6.352, 10.446, 19.634], [6.451, 8.669, 20.402], [1.067, 0.928, 23.01], [9.696, 3.35, 20.61], [7.591, 3.668, 20.55], [1.067, 7.539, 24.471], [9.721, 7.047, 20.366], [1.067, 4.738, 24.528], [8.838, 2.803, 17.334], [1.011, 6.539, 16.332], [4.639, 6.198, 20.856], [6.317, 5.061, 22.707], [8.07, 7.545, 24.466], [6.312, 2.34, 22.528], [2.819, 5.058, 22.714], [2.849, 7.28, 20.317], [8.068, 6.178, 22.993], [8.246, 1.121, 20.933], [4.568, 4.742, 24.529], [8.606, 8.87, 20.449], [2.816, 8.836, 24.103], [1.528, 8.85, 20.265], [6.385, 1.912, 20.222], [1.062, 2.295, 24.485], [9.798, 5.05, 19.539], [4.934, 3.534, 20.075], [6.364, 7.93, 18.61], [6.319, 7.591, 22.514], [9.577, 10.016, 18.187], [1.104, 3.581, 21.001], [4.26, 8.839, 20.45], [10.392, 4.079, 17.027], [7.935, 7.762, 16.173], [4.57, 7.544, 24.466], [2.712, 6.831, 18.394], [2.839, 3.014, 20.334], [2.817, 10.312, 22.719], [10.346, 7.258, 18.541], [7.812, 6.384, 20.847], [4.567, 6.177, 22.993], [9.783, 0.074, 20.002], [1.146, 0.827, 20.816], [6.814, 10.39, 17.136], [5.384, 7.26, 13.657], [6.985, 2.253, 18.277], [10.009, 5.203, 14.579], [7.214, 7.038, 12.62], [4.426, 0.826, 16.576], [2.78, 9.81, 18.021], [0.516, 0.937, 15.131], [4.482, 3.571, 17.252], [4.486, 1.078, 13.838], [2.654, 8.044, 16.596], [1.025, 9.335, 15.673], [9.061, 1.327, 16.124], [1.935, 1.574, 16.511], [9.928, 8.402, 16.816], [6.098, 5.603, 15.142], [6.216, 5.306, 18.158]]}, "structure_after_r2SCAN": {"cell_angstrom": [10.5, 10.5, 30.0], "elements": "O O Si O Si O Si O O O O Si O Si O O Si O O O O O O Si O O O O Si O O O Si Si Si O O Si O O Si O Si O O Si Si O O Si O Si Si O Si Si O O O O O O O O O O O Si O O Si Si Hf O O Hf O Hf Hf O O O O O O Hf O Hf O O O O O Hf Hf O Hf Hf O O Hf Hf O O Hf Hf Hf O O Hf O Hf O O O O O O Hf Hf O O O Hf O Hf O O O O O O O O O O O O Hf O O O Hf Hf O Ba Dy O Ba O O O Dy Ba Ba Dy O O O Dy O O", "tags": "111000110001001010101111110011110111101001001100010100001011100110110101222222112212222211212222122111211211212111222212121211211121111121121121111111111111111111", "positions_angstrom": [[6.994, 3.058, 10.864], [2.882, 5.346, 10.467], [0.473, 6.255, 11.025], [10.055, 2.446, 9.258], [4.059, 4.326, 6.308], [10.076, 6.903, 8.1], [2.862, 5.214, 12.12], [5.678, 2.982, 14.965], [9.13, 8.247, 6.222], [6.52, 6.773, 8.063], [8.006, 0.011, 6.154], [5.169, 9.596, 11.04], [5.602, 4.932, 6.243], [1.937, 6.441, 6.001], [1.132, 7.4, 10.07], [5.473, 0.71, 6.891], [6.762, 4.129, 14.839], [7.048, 4.171, 8.295], [5.457, 8.305, 10.071], [9.766, 10.467, 8.007], [9.049, 0.467, 10.493], [4.104, 0.249, 10.476], [6.543, 10.481, 11.1], [3.972, 1.565, 9.534], [5.422, 2.152, 9.101], [9.7, 6.871, 11.815], [3.003, 5.303, 5.462], [2.064, 6.485, 7.626], [8.026, 0.141, 11.68], [9.293, 3.581, 11.682], [3.24, 2.912, 10.035], [2.859, 3.705, 12.756], [3.913, 1.186, 6.735], [8.327, 7.727, 11.728], [6.251, 3.479, 9.512], [4.818, 9.171, 12.545], [1.35, 5.835, 12.343], [9.46, 9.825, 6.517], [5.188, 4.642, 9.872], [7.665, 1.368, 8.348], [1.809, 9.397, 6.258], [8.041, 7.812, 10.111], [6.841, 5.403, 7.24], [6.835, 9.361, 8.267], [7.973, 1.441, 12.69], [10.416, 3.366, 10.543], [6.793, 7.977, 9.122], [0.389, 10.054, 5.733], [3.007, 0.001, 6.025], [1.608, 2.616, 12.844], [3.948, 2.685, 6.016], [3.652, 4.381, 9.435], [1.074, 7.456, 8.461], [0.328, 6.162, 5.696], [9.141, 1.09, 9.023], [9.542, 6.713, 6.574], [0.502, 3.019, 13.935], [3.537, 4.511, 7.789], [7.442, 4.029, 13.34], [4.917, 7.884, 15.841], [0.206, 4.914, 10.124], [3.166, 1.264, 8.18], [1.465, 8.93, 7.821], [1.053, 2.563, 11.319], [3.935, 6.08, 12.86], [2.218, 7.992, 5.496], [8.547, 9.259, 12.343], [7.899, 3.016, 12.193], [8.254, 5.712, 6.46], [2.113, 1.17, 13.327], [6.946, 0.243, 7.397], [3.167, 0.829, 17.307], [9.922, 8.895, 24.02], [2.919, 2.397, 22.451], [8.168, 4.801, 24.446], [8.171, 0.987, 22.931], [9.917, 2.4, 22.448], [4.67, 0.987, 22.934], [6.349, 5.178, 20.072], [7.99, 4.087, 15.886], [2.919, 7.645, 22.434], [1.17, 10.039, 24.452], [3.214, 1.628, 18.766], [8.174, 10.044, 24.452], [9.921, 5.118, 22.632], [6.421, 8.896, 24.024], [6.419, 10.372, 22.642], [1.172, 6.233, 22.914], [2.487, 4.27, 18.736], [9.898, 2.153, 19.017], [4.667, 10.043, 24.457], [1.208, 6.416, 20.824], [9.926, 7.646, 22.432], [2.921, 3.651, 24.032], [6.42, 3.654, 24.027], [8.168, 2.358, 24.403], [0.981, 5.495, 18.063], [9.919, 3.652, 24.03], [9.922, 10.372, 22.636], [4.492, 1.188, 20.874], [3.006, 10.373, 20.06], [6.447, 6.927, 16.817], [4.672, 2.356, 24.408], [6.467, 10.503, 19.572], [6.551, 8.72, 20.322], [1.17, 0.986, 22.93], [9.797, 3.404, 20.546], [7.697, 3.73, 20.481], [1.17, 7.597, 24.39], [9.81, 7.11, 20.295], [1.171, 4.795, 24.448], [8.923, 2.894, 17.284], [1.092, 6.624, 16.276], [4.735, 6.266, 20.777], [6.42, 5.119, 22.626], [8.173, 7.603, 24.385], [6.416, 2.398, 22.447], [2.922, 5.116, 22.634], [2.947, 7.34, 20.248], [8.171, 6.236, 22.912], [8.362, 1.182, 20.85], [4.672, 4.8, 24.448], [8.722, 8.942, 20.362], [2.92, 8.894, 24.022], [1.635, 8.928, 20.201], [6.488, 1.963, 20.154], [1.166, 2.352, 24.404], [9.892, 5.113, 19.474], [5.027, 3.587, 20.014], [6.48, 8.013, 18.516], [6.422, 7.649, 22.433], [9.693, 10.058, 18.101], [1.198, 3.668, 20.954], [4.371, 8.896, 20.364], [10.477, 4.167, 16.963], [8.05, 7.755, 16.082], [4.674, 7.602, 24.385], [2.803, 6.883, 18.323], [2.91, 3.053, 20.278], [2.92, 10.37, 22.638], [10.445, 7.33, 18.473], [7.899, 6.457, 20.762], [4.671, 6.235, 22.913], [9.906, 0.136, 19.909], [1.278, 0.935, 20.731], [6.981, 10.441, 17.074], [5.4, 7.283, 13.647], [7.083, 2.32, 18.214], [10.066, 5.266, 14.558], [7.201, 7.026, 12.568], [4.584, 0.786, 16.553], [2.835, 9.861, 17.955], [0.639, 1.008, 15.128], [4.585, 3.619, 17.218], [4.506, 1.052, 13.904], [2.753, 8.107, 16.537], [1.141, 9.412, 15.62], [9.177, 1.431, 16.083], [2.159, 1.663, 16.393], [10.041, 8.426, 16.724], [6.105, 5.612, 15.107], [6.317, 5.365, 18.109]]}, "notes_on_the_results": {"known_limit": "Where our DFT code holds a lanthanide's 4f shell in the core, it uses pslibrary's PAW files with an added f projector. That projector was set by agreement with VASP, so a repeat in VASP isn't wholly independent. "}, "run_times": ["melt and quench of 2 cells with the learned potential PET-MAD, 64 runs (162 atoms): 2,044 to 5,319 s each on 4 vCPUs (AMD EPYC, Intel Xeon).", "r²SCAN relaxation in our DFT code, 128 runs (162 atoms): 120 to 1,355 s each on 16 vCPUs (AMD EPYC, Intel Xeon).", "HSE06 single point in our DFT code, 4 runs (162 atoms): 487 to 841 s each on 16 vCPUs (AMD EPYC)."]}